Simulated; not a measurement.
{"formula": "Sr13Al6Si8O", "space_group": "C2/m", "property": "surface energy and work function", "of": {"face": "(0 0 1)", "terminations": ["SrO, with Si at 0.50 Å beneath it as cut", "Si, with Sr at 1.06 Å beneath it as cut"]}, "method": {"name": "r²SCAN on a slab", "program": "dft", "known_error": "In our r²SCAN tests, work functions were 0.2 eV too low on average and up to 0.7 (37 faces of 16 crystals), and five elements' mean surface energies within 21% of measurement; compounds' are untested."}, "notes": ["The surface stress is rough: in our test on one face of a metal, it went from 0.8 to 1.9 N/m with the mesh and the thickness.", "The slab's two sides differ, so its energy and stress are their means, and any pair of numbers is in the order of the terminations.", "The slab is bare and stoichiometric. A learned potential (PET-OMat) chose its cut and starting positions, from which r²SCAN relaxed it, with its middle held. A reconstruction may have been missed, and no other thickness was tried."], "structure": {"cell": {"a": 22.861, "b": 4.833, "c": 17.538, "beta": 125.25}, "sites": [["Sr", "2a", 0, 0, 0], ["Sr", "4i", 0.3056, 0, 0.3523], ["Sr", "4i", 0.3061, 0, 0.1089], ["Sr", "4i", 0.3154, 0, 0.609], ["Sr", "4i", 0.3475, 0, 0.8843], ["Sr", "4i", 0.4974, 0, 0.1402], ["Sr", "4i", 0.4984, 0, 0.3797], ["Al", "4i", 0.0658, 0, 0.3092], ["Al", "4i", 0.0692, 0, 0.5523], ["Al", "4i", 0.0726, 0, 0.7948], ["Si", "4i", 0.13, 0, 0.2338], ["Si", "4i", 0.1325, 0, 0.965], ["Si", "4i", 0.1386, 0, 0.4834], ["Si", "4i", 0.1443, 0, 0.7282], ["O", "2b", 0, 0.5, 0]], "relaxed_in": "r²SCAN", "starting_structure": "a calculated one from the Materials Project", "slab": {"atoms": 28, "thickness_A": 14.3, "surface_cell": {"a": 4.83, "b": 11.68, "gamma": 101.9}}}, "values": {"mean_surface_energy_J_per_m2": 0.84, "work_function_eV": [2.49, 3.48], "mean_tensile_surface_stress_averaged_over_directions_N_per_m": 0.7, "outer_atoms_move_out_from_slab_middle_A": [{"O": -0.3, "Sr": 0.17}, {"Si": -0.07}]}, "ground_state": {"method": "r²SCAN", "program": "dft", "energy_above_hull_meV_per_atom": 5, "magnetic_order": "none"}, "notes_on_the_results": {"notes": ["The cut breaks 14.5 Sr–Si (3.25 to 3.42 Å), 10.9 Sr–Sr (3.47 to 3.96 Å) and 3.6 Sr–O (2.49 to 2.85 Å) bonds per nm², for the two new faces together.", "Another cut of this face gives 0.82 J/m²."]}, "run_times": {"this_property": ["The learned potential PET-OMat, first guess at the structure, which DFT may not use (28 atoms): 9 s on 4 vCPUs (AMD EPYC).", "The learned potential PET-OMat, screening and relaxations of candidate slabs, 5 runs: from 11 s (at most 112 atoms) to 8.2 min (at most 112 atoms, 14 faces) on 16 vCPUs (AMD EPYC), summing to 13 min.", "r²SCAN relaxation in a fixed cell, 4 runs (cell with vacuum): from 71 s (28 atoms, 32 k-points, 5 steps) to 3.1 min (140 atoms, 6 k-points, 6 steps) on 16 vCPUs (AMD EPYC), summing to 7.0 min.", "r²SCAN single point, 8 runs: from 70 s (28 atoms, 60 k-points, cell with vacuum) to 2.9 min (140 atoms, 12 k-points, cell with vacuum) on 16 vCPUs (AMD EPYC), summing to 16 min.", "Together these used 9.6 vCPU-hours.", "These runs were for 4 cuts of its faces together."]}}